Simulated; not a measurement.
{"formula": "CdZnTe2", "space_group": "Cm", "property": "point defect", "of": {"defect": "Li on Zn's site", "site": ["Zn", "2a", 0.4938, 0, 0.4858]}, "method": {"name": "HSE06 supercell at one k-point, with the atoms held where r²SCAN+rVV10 left them after a search in PBEsol, and corrected for its size", "program": "VASP 6.6.1, with our DFT code for the band gap and the permittivities, and pydefect 0.10.1 for the correction", "known_error": "Only two deep acceptors' levels were checked, which were 0.06 and 0.13 eV deeper than measured."}, "notes": ["Only the nearest neighbours are listed, so longer bonds may be left out.", "A shallow level's depth isn't the hybrid's own, since the model takes its mass and permittivity from the study in r²SCAN.", "The remaining notes are on the crystal's structure and ground state.", "The gap in r²SCAN+rVV10 is typically 20 to 30% too narrow, by our tests.", "With spin–orbit coupling a gap in r²SCAN+rVV10 is usually too narrow, so it needn't be nearer the real one than the gap without."], "caution": "Some of these results are doubtful; see the notes after them.", "structure": {"cell": {"a": 14.74, "b": 4.433, "c": 7.747, "beta": 99.74}, "sites": [["Cd", "2a", 0, 0, 0], ["Cd", "2a", 0.2449, 0, 0.7371], ["Zn", "2a", 0.4938, 0, 0.4858], ["Zn", "2a", 0.7488, 0, 0.2468], ["Te", "2a", 0.1938, 0, 0.0712], ["Te", "2a", 0.4383, 0, 0.7911], ["Te", "2a", 0.6753, 0, 0.5347], ["Te", "2a", 0.9306, 0, 0.3174]], "relaxed_in": "r²SCAN+rVV10", "starting_structure": "a calculated one from the Alexandria database"}, "values": {"host_band_gap_eV": 1.83, "stable_charges": [0, -1], "transition_levels": [{"charges": "0/-1", "above_valence_band_eV": 0.04, "below_conduction_band_eV": 1.79, "kind": "shallow acceptor"}]}, "ground_state": {"method": "r²SCAN+rVV10", "program": "our DFT code", "energy_above_hull_meV_per_atom": 8, "magnetic_order": "none"}, "notes_on_the_results": {"notes": ["Charges from +1 to −1 were calculated, in a supercell of 48 atoms whose images lie 11.8 Å apart. There, at one mean-value k-point, away from Γ, VASP relaxed nine defect structures with PBEsol, and then, with r²SCAN+rVV10, the best at each charge that the defect held. A relaxation stops, often at its first step in the second functional, once it is predicted to gain under 4 meV more in the first or 8 meV in the second, and that gain is counted. One that runs out of steps may have up to 50 meV left. The size correction (after Kumagai and Oba) uses a static permittivity of 10.5 to 10.6 by axis. Of two sites it is on the one that is lowest at a charge of −1, by 0.00 eV in PBEsol. Its other charges were started only there, and on another site its levels may differ.", "VASP then ran HSE06 on three of the defect's structures and on the perfect cell, with the atoms held. Those are the states that were stable in r²SCAN or might become so, and the hybrid hasn't tested any other charge. The valence-band top is the perfect cell's highest level, moved by r²SCAN's step from its k-point to the true top, and the gap of 1.8 eV is HSE06's by our DFT code. These values leave out spin–orbit coupling, which narrows the ground state's gap by 0.25 eV.", "As the Fermi level rises through the gap, the defect's charge goes from 0 to −1. (0/−1) is shallow: no deeper state of its hole was found, and a hydrogen-like model with a calculated band mass of 0.35 free-electron masses binds it by roughly 0.044 eV. No positive state was found to be stable in the gap (though the crossing (+1/−1) lies only 0.08 eV inside the valence band).", "Counting from the valence-band top, the study from r²SCAN+rVV10's energies, in the same gap, has (0/−1) shallow, about 0.044 eV from the valence-band top by a hydrogen-like model.", "At a charge of −1, it has 4 Te at 2.67 to 2.70 Å, where Zn had 4 Te at 2.63 to 2.66 Å.", "In HSE06 some of the charge is in a band at a charge of 0, so that state is left out.", "These further numbers aren't settled. A state at a charge of 0 isn't counted, since some of the charge is in a band. If it is counted, then by HSE06's own states, at +1, 0 and −1, (0/−1) lies 0.16 eV above the valence-band top. The energy of so spread a hole depends on the cell. At its one k-point, the perfect crystal's highest filled level lies 0.13 eV below the valence-band top, and the hole gains up to 0.09 eV by exchange with itself.", "Another form of this crystal is 4 meV per atom lower, so this one may be unstable to a distortion that this supercell can't hold."]}, "run_times": {"this_property": ["Our DFT code, r²SCAN single point, 2 runs (8 atoms): 8 s (36 k-points) and 20 s (160 k-points) on 4 vCPUs (AMD EPYC).", "Our DFT code, r²SCAN single point with band energies, 3 runs (8 atoms): from 9 s (36 k-points, bands at 11 k-points) to 29 s (36 k-points, bands at 100 k-points) on 4 vCPUs (AMD EPYC), summing to 56 s.", "Our DFT code, HSE06 single point (8 atoms, 72 k-points): 2.2 min on 16 vCPUs (AMD EPYC).", "Our DFT code, r²SCAN DFPT Γ-point phonons, permittivity and Born charges with their ground state (8 atoms, 96 k-points, 432-point k-mesh for the density and further k-points of its own for the field's response): 3.7 min on 16 vCPUs (AMD EPYC).", "pydefect, finite-size charge corrections, 10 runs: 2 to 3 s each on 4 vCPUs, summing to 25 s.", "Its runs, timed or not, include those on the perfect crystal, and the semilocal search for the defect's structures."]}}